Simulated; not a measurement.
{"formula": "SrGa2O4", "space_group": "Ama2", "property": "electronic permittivity and Born charges", "method": {"name": "HSE06 perturbation theory, with the ions held, on the structure from r²SCAN", "program": "dft", "known_error": "In our tests of HSE06 on 19 crystals without moments, the electronic permittivity was typically 2% from the measured one, and at worst 35% too low."}, "notes": ["The indices and the reflectance, at normal incidence, hold well below the gap and above the vibrations, and the polarisability is by Clausius and Mossotti's relation. A single permittivity is a mean over directions, and the single index and the reflectance follow from the mean electronic permittivity. The principal indices are listed lowest first, and the birefringence is their spread.", "Tensors have x along a and y in the plane of a and b, and a Born tensor is that of the atom at its site's listed position, with a row for each direction of the field. An element's sites are numbered in the structure's order.", "The remaining notes are on the crystal's structure and ground state.", "The gap in r²SCAN is typically 20 to 30% too narrow, by our tests."], "caution": "Some of these results are doubtful; see the notes after them.", "structure": {"cell": {"a": 8.59, "b": 8.982, "c": 5.317}, "sites": [["Sr", "4b", 0.25, 0.0053, 0], ["Ga", "8c", 0.0524, 0.1767, 0.4589], ["O", "4a", 0, 0, 0.3057], ["O", "4b", 0.25, 0.2195, 0.343], ["O", "8c", 0.0544, 0.1711, 0.8029]], "relaxed_in": "r²SCAN", "starting_structure": "a calculated one from the Open Quantum Materials Database"}, "values": {"electronic_permittivity": 3.0, "refractive_index": 1.73, "principal_refractive_indices": [1.715, 1.735, 1.747], "birefringence": 0.032, "reflectance_below_the_gap": 0.072, "electronic_polarisability_Å3_per_formula_unit": 9.8, "electronic_permittivity_tensor": [[2.94, 0, 0], [0, 3.01, 0], [0, 0, 3.05]], "born_charges_e": [{"site": "Sr", "mean": 2.49, "tensor": [[2.68, 0, 0], [0, 2.54, -0.04], [0, 0.02, 2.24]]}, {"site": "Ga", "mean": 2.66, "tensor": [[2.54, 0.1, -0.13], [0.02, 2.64, 0.25], [0.14, -0.18, 2.81]]}, {"site": "O1", "mean": -1.96, "tensor": [[-1.67, -0.48, 0], [-0.45, -2.51, 0], [0, 0, -1.69]]}, {"site": "O2", "mean": -1.97, "tensor": [[-2.68, 0, 0], [0, -1.68, -0.23], [0, -0.13, -1.55]]}, {"site": "O3", "mean": -1.94, "tensor": [[-1.7, 0.42, 0.23], [0.37, -1.81, -0.18], [0.11, -0.11, -2.31]]}]}, "ground_state": {"method": "r²SCAN", "program": "dft", "energy_above_hull_meV_per_atom": 28, "magnetic_order": "none"}, "notes_on_the_results": {"notes": ["The structure's stability wasn't tested in HSE06. In r²SCAN a vibration at Γ is imaginary, at 49i cm⁻¹.", "The remaining notes are on the crystal's structure and ground state.", "The crystal lies 28 meV per atom above another structure of this formula, one from the Materials Project in space group P2_1/c."]}, "run_times": {"this_property": ["HSE06 single point (14 atoms, 18 k-points): 7 s on 16 vCPUs (AMD EPYC).", "HSE06 DFPT permittivity and Born charges with their ground state (14 atoms, 18 k-points, further k-points of its own for the field's response): 41 s on 16 vCPUs (AMD EPYC).", "Together these used 13 vCPU-minutes."]}}